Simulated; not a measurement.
{"formula": "CoPS", "space_group": "Pca2_1", "property": "dielectric response", "method": {"name": "r²SCAN perturbation theory, at 0 K", "program": "dft"}, "notes": ["In our tests on crystals that have gaps under 1.5 eV and no Pb or Bi, the electronic permittivity was up to 40% off.", "The indices and the reflectance, at normal incidence, hold well below the gap and above the vibrations, and the polarisability is by Clausius and Mossotti's relation. A single permittivity is a mean over directions, and the single index and the reflectance follow from the mean electronic permittivity. The principal indices are listed lowest first, and the birefringence is their spread.", "Tensors have x along a and y in the plane of a and b, and a Born tensor is that of the atom at its site's listed position, with a row for each direction of the field.", "The listed frequencies are harmonic, at Γ and transverse, with each degenerate set given once. Stability away from Γ wasn't calculated.", "The static permittivity is for a cell that keeps its shape, so it leaves out any part from a piezoelectric strain.", "The remaining notes are on the crystal's structure and ground state.", "The gap in r²SCAN is typically 20 to 30% too narrow, by our tests."], "caution": "Some of these results are doubtful; see the notes after them.", "values": {"static_permittivity": 20.3, "electronic_permittivity": 16.7, "ionic_permittivity": 3.58, "refractive_index": 4.08, "principal_refractive_indices": [4.07, 4.086, 4.097], "birefringence": 0.027, "reflectance_below_the_gap": 0.368, "electronic_polarisability_Å3_per_formula_unit": 7.91, "static_permittivity_tensor": [[20.4, 0, 0], [0, 19.6, 0], [0, 0, 20.8]], "electronic_permittivity_tensor": [[16.7, 0, 0], [0, 16.6, 0], [0, 0, 16.8]], "born_charges_e": [{"site": "Co", "mean": -3.16, "tensor": [[-3.15, -0.34, 0.35], [-0.35, -3.13, 0.35], [0.35, 0.4, -3.19]]}, {"site": "P", "mean": 2.8, "tensor": [[2.82, 0.06, -0.41], [-0.39, 2.65, 0.28], [-0.09, 0.19, 2.94]]}, {"site": "S", "mean": 0.36, "tensor": [[0.34, -0.15, 0.05], [-0.07, 0.48, 0.12], [0.05, -0.23, 0.25]]}], "infrared_active_frequencies_cm-1": [208, 208, 209, 288, 288, 291, 331, 334, 338, 338, 339, 350, 352, 365, 365, 371, 372, 395, 399, 404, 423, 444, 484, 486], "permittivity_that_each_adds": [0.02, 0.04, 0.03, 0.04, 0.05, 0.05, 0.13, 0.02, 0.15, 0.16, 0.16, 0.03, 0.03, 0.06, 0.05, 0.03, 0.02, 0.17, 0.87, 0.7, 0.51, 0.06, 0.04, 0.18], "other_optical_frequencies_cm-1": [207, 230, 231, 323, 348, 365, 379, 405, 484], "highest_polar_longitudinal_frequency_cm-1": 497}, "structure": {"cell": {"a": 5.401, "b": 5.422, "c": 5.39}, "sites": [["Co", "4a", 0.0044, 0.2464, 0], ["P", "4a", 0.1152, 0.1307, 0.3835], ["S", "4a", 0.1143, 0.6373, 0.1119]], "relaxed_in": "r²SCAN", "starting_structure": "a calculated one from the Open Quantum Materials Database"}, "ground_state": {"method": "r²SCAN", "program": "dft", "energy_above_hull_meV_per_atom": 0, "magnetic_order": "none"}, "notes_on_the_results": {"notes": ["The k-mesh may be coarse for the vibrations. It wasn't refined further, since a small error in their forces would change the static permittivity by under 4%.", "Of the 3.58 that the ions add to the mean permittivity, 0.87 comes from the vibration at 399 cm⁻¹ (kinetic energy 45% Co, 42% P and 14% S), 0.70 from that at 404 cm⁻¹ (64% P and 32% Co) and 0.51 from that at 423 cm⁻¹ (61% P and 30% Co). The lowest vibration that adds 0.1 or more is at 331 cm⁻¹ (71% S and 27% P), and adds 0.13. The polar vibrations' mean frequency, weighted by what each adds and taken over inverse squares, is 384 cm⁻¹. That leaves out those under 288 cm⁻¹, which together add only 0.09.", "The lowest optical vibration's kinetic energy is 58% Co, 22% P and 19% S, and the highest one's 52% P and 47% S."], "on_the_method": {"known_error": "In our tests against measurements, in r²SCAN, electronic permittivities over 5, in transition metals' compounds, were typically 16% too high (12 crystals), and static ones from 20 to 40 were 16% off (20, mostly measured at room temperature)."}}, "run_times": {"this_property": ["r²SCAN DFPT Γ-point phonons, permittivity and Born charges with their ground state (12 atoms, 96 k-points, further k-points of its own for the field's response): 28 s on 16 vCPUs (AMD EPYC)."]}}